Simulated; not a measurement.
{"formula": "NaBaFe2F9", "space_group": "P2_1/c", "property": "dielectric response", "method": {"name": "r²SCAN+U (U = 2.5 eV on Fe) finite displacements for the vibrations and the Born charges, by forces and Berry phases, and HSE06 perturbation theory for the electronic permittivity, at 0 K, in its magnetic order", "program": "dft", "known_error": "In our tests of this method on magnetic insulators in which HSE06 gave a value, most of them with a U, the electronic permittivity was typically 5% from the measured one (12 crystals, whose mean errors reached 10%), and the static one typically 7% (15, many measured at room temperature, whose mean errors reached 21%)."}, "notes": ["Perturbation theory here doesn't take r²SCAN with spin, so the electronic permittivity is HSE06's, on the same structure.", "The indices and the reflectance, at normal incidence, hold well below the gap and above the vibrations, and the polarisability is by Clausius and Mossotti's relation. A single permittivity is a mean over directions, and the single index and the reflectance follow from the mean electronic permittivity. The principal indices are listed lowest first, and the birefringence is their spread.", "Tensors have x along a and y in the plane of a and b, and a Born tensor is that of the atom at its site's listed position, with a row for each direction of the field. An element's sites are numbered in the structure's order.", "The listed frequencies are harmonic, at Γ and transverse, with each degenerate set given once. Stability away from Γ wasn't calculated.", "The remaining notes are on the crystal's structure and ground state.", "In our tests on five chlorides and bromides, the gap in r²SCAN with a U was up to 1.5 eV too narrow. We have tested no fluoride, whose gap may be several eV too narrow.", "r²SCAN+U can choose the wrong magnetic order, or give one to a crystal that really has none."], "structure": {"cell": {"a": 5.458, "b": 17.478, "c": 8.951, "beta": 125.17}, "sites": [["Na", "4e", 0.0302, 0.0383, 0.2946], ["Ba", "4e", 0.1559, 0.7138, 0.9358], ["Fe", "4e", 0.3132, 0.1236, 0.0915], ["Fe", "4e", 0.49, 0.5811, 0.7329], ["F", "4e", 0.0867, 0.5764, 0.4984], ["F", "4e", 0.1123, 0.0825, 0.5525], ["F", "4e", 0.1147, 0.208, 0.9322], ["F", "4e", 0.2859, 0.1644, 0.2783], ["F", "4e", 0.2988, 0.6652, 0.2988], ["F", "4e", 0.3249, 0.0683, 0.9042], ["F", "4e", 0.3118, 0.5792, 0.8609], ["F", "4e", 0.4915, 0.1889, 0.7805], ["F", "4e", 0.4979, 0.0314, 0.2414]], "relaxed_in": "r²SCAN+U (U = 2.5 eV on Fe)", "starting_structure": "a measured one from the Crystallography Open Database"}, "values": {"static_permittivity": 11.7, "electronic_permittivity": 2.36, "ionic_permittivity": 9.29, "refractive_index": 1.54, "principal_refractive_indices": [1.528, 1.54, 1.543], "birefringence": 0.015, "reflectance_below_the_gap": 0.045, "electronic_polarisability_Å3_per_formula_unit": 13.0, "static_permittivity_tensor": [[14.0, 0, 1.51], [0, 12.4, 0], [1.51, 0, 8.63]], "electronic_permittivity_tensor": [[2.38, 0, 0.01], [0, 2.37, 0], [0.01, 0, 2.34]], "born_charges_e": [{"site": "Na", "mean": 1.15, "tensor": [[1.15, 0, 0.01], [0.01, 1.15, 0.01], [-0.04, 0.05, 1.16]]}, {"site": "Ba", "mean": 2.7, "tensor": [[2.55, -0.06, -0.01], [-0.05, 2.76, 0.21], [0.09, 0.23, 2.79]]}, {"site": "Fe1", "mean": 3.33, "tensor": [[3.38, -0.09, -0.02], [-0.05, 3.4, -0.1], [0.12, 0.14, 3.22]]}, {"site": "Fe2", "mean": 3.32, "tensor": [[3.5, 0.05, 0.16], [0.07, 3.36, -0.02], [-0.07, 0.15, 3.1]]}, {"site": "F1", "mean": -1.18, "tensor": [[-1.48, 0.24, -0.61], [0.22, -0.8, 0.06], [-0.54, 0.08, -1.25]]}, {"site": "F2", "mean": -1.14, "tensor": [[-1.11, 0.16, -0.39], [0.17, -0.93, 0], [-0.37, 0.03, -1.38]]}, {"site": "F3", "mean": -1.17, "tensor": [[-0.95, 0.24, 0.01], [0.22, -1.25, 0.36], [0.04, 0.33, -1.32]]}, {"site": "F4", "mean": -1.17, "tensor": [[-1.09, 0.15, 0.14], [0.19, -1.03, -0.29], [0.15, -0.28, -1.41]]}, {"site": "F5", "mean": -1.15, "tensor": [[-1.37, 0.37, -0.17], [0.39, -1.07, 0.14], [-0.2, 0.16, -1.03]]}, {"site": "F6", "mean": -1.18, "tensor": [[-1.52, 0.16, 0.64], [0.15, -0.86, -0.19], [0.59, -0.21, -1.17]]}, {"site": "F7", "mean": -1.11, "tensor": [[-1.43, 0.15, 0.38], [0.16, -0.96, -0.07], [0.4, -0.09, -0.95]]}, {"site": "F8", "mean": -1.14, "tensor": [[-0.89, 0.05, -0.11], [0.09, -1.63, -0.17], [-0.12, -0.09, -0.91]]}, {"site": "F9", "mean": -1.24, "tensor": [[-0.74, 0.07, -0.04], [0.1, -2.14, 0.39], [-0.06, 0.34, -0.85]]}], "infrared_active_frequencies_cm-1": [44, 50, 62, 68, 71, 74, 77, 82, 87, 90, 92, 103, 106, 108, 113, 119, 127, 128, 131, 136, 141, 147, 148, 152, 159, 171, 172, 178, 180, 185, 193, 194, 198, 202, 202, 221, 229, 232, 235, 236, 240, 252, 253, 258, 258, 266, 269, 281, 282, 287, 290, 299, 307, 329, 331, 332, 334, 397, 397, 464, 468, 470, 479, 479, 482, 483, 484, 502, 505, 509, 557, 558, 571, 573, 593], "permittivity_that_each_adds": [0.03, 0.07, 0.28, 0.72, 0.97, 0.31, 0.35, 0.54, 1.08, 0.12, 1.34, 0.18, 0.09, 0.0, 0.02, 0.06, 0.03, 0.1, 0.01, 0.29, 0.16, 0.09, 0.07, 0.04, 0.01, 0.04, 0.0, 0.01, 0.0, 0.03, 0.0, 0.01, 0.01, 0.09, 0.0, 0.03, 0.01, 0.13, 0.14, 0.11, 0.0, 0.11, 0.07, 0.0, 0.19, 0.15, 0.05, 0.02, 0.0, 0.02, 0.08, 0.08, 0.06, 0.0, 0.0, 0.01, 0.0, 0.01, 0.0, 0.01, 0.02, 0.0, 0.01, 0.19, 0.14, 0.22, 0.0, 0.12, 0.09, 0.03, 0.01, 0.01, 0.0, 0.0, 0.0], "other_optical_frequencies_cm-1": [33, 39, 49, 59, 65, 69, 74, 75, 76, 90, 90, 95, 96, 102, 102, 112, 115, 117, 118, 126, 126, 128, 132, 134, 142, 150, 151, 160, 170, 170, 184, 185, 189, 197, 200, 205, 206, 209, 218, 220, 231, 233, 248, 250, 252, 262, 263, 278, 279, 280, 283, 283, 292, 302, 317, 323, 324, 327, 359, 360, 394, 395, 409, 410, 478, 479, 482, 490, 492, 499, 500, 507, 523, 536, 572, 572, 584, 585], "highest_polar_longitudinal_frequency_cm-1": 602}, "ground_state": {"method": "r²SCAN+U", "program": "dft", "energy_above_hull_meV_per_atom": 0, "magnetic_order": "antiferromagnetic"}, "notes_on_the_results": {"notes": ["Of the 9.29 that the ions add to the mean permittivity, 1.34 comes from the vibration at 92 cm⁻¹ (kinetic energy 37% F, 30% Ba, 17% Na and 15% Fe), 1.08 from that at 87 cm⁻¹ (38% Ba, 35% F and 18% Na) and 0.97 from that at 71 cm⁻¹ (44% Na, 36% Ba and 18% F). The lowest vibration that adds 0.1 or more is at 62 cm⁻¹ (46% F, 30% Ba, 12% Fe and 12% Na), and adds 0.28. The polar vibrations' mean frequency, weighted by what each adds and taken over inverse squares, is 94 cm⁻¹.", "The lowest optical vibration's kinetic energy is 47% Ba, 30% F and 18% Fe, and the highest one's 67% F and 32% Fe.", "The structure's symmetry forbids piezoelectricity.", "For comparison, the crystal was relaxed again and calculated wholly in PBEsol, with a U of 3.5 eV on Fe. Its volume there is 0.1% larger. Its gap on the k-mesh is then 3.15 eV. That gives a mean electronic permittivity of 2.68 and a static one of 14.2, with the lowest vibration at 31 cm⁻¹. That relaxation, and any run in PBEsol with phonons or Berry phases, count in this record's times, but not in its values."]}, "run_times": {"this_property": ["r²SCAN+U finite-difference Γ-point phonons with their ground state (52 atoms, 16 k-points, spin-polarised): 79 min on 16 vCPUs (Intel Xeon).", "r²SCAN+U single point with Berry-phase polarisation, 79 runs (52 atoms, 40 k-points, spin-polarised): 52 s to 3.6 min each on 16 vCPUs, summing to 2.4 h.", "HSE06 single point (52 atoms, 6 k-points, spin-polarised): 2.2 min on 16 vCPUs (Intel Xeon).", "HSE06 DFPT permittivity and Born charges with their ground state (52 atoms, 6 k-points, further k-points of its own for the field's response, spin-polarised): 13 min on 32 vCPUs (AMD EPYC).", "PBEsol+U single point, 2 runs (52 atoms, spin-polarised): 24 s (16 k-points) and 72 s (72 k-points) on 16 vCPUs (Intel Xeon).", "PBEsol+U relaxation (52 atoms, 16 k-points, spin-polarised, 5 steps): 37 s on 16 vCPUs (Intel Xeon).", "PBEsol+U single point with band energies, 2 runs (52 atoms, 72 k-points, spin-polarised): 1.9 min (bands at 34 k-points) and 3.2 min (bands at 58 k-points) on 16 vCPUs (Intel Xeon).", "PBEsol+U DFPT Γ-point phonons, permittivity and Born charges with their ground state (52 atoms, 16 k-points, further k-points of its own for the field's response, spin-polarised): 42 min on 16 vCPUs (Intel Xeon).", "Together these used 80 vCPU-hours."]}}